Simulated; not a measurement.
{"formula": "CoMnS3", "space_group": "P-1", "property": "band gap", "method": {"name": "HSE06, without phonons or spin–orbit coupling", "program": "dft", "known_error": "In our tests on 44 magnetic insulators of 3d metals, HSE06 missed the measured gap, mostly an edge of absorption, by 0.7 eV on average, and was usually too wide."}, "notes": ["Whether the gap is direct is judged in the zone of the magnetic cell, which is twice as large as the crystal's primitive cell and folds its bands.", "If this gap lies between the filled and the empty d levels of Co, HSE06 may overstate it, since in pyrite it sets such levels over 1 eV farther apart than GW does (Zhang and Jiang, 2021, Front. Chem. 9, 747972).", "HSE06 can hold up moments and open a false gap in a compound that is really a metal, as many with one d electron or a mixed valence are.", "The remaining notes are on the crystal's structure and ground state.", "r²SCAN can give a metal moments that are too large, or that the real one lacks, and can choose the wrong order."], "caution": "The crystal's structure or ground state is in some doubt; see the notes after the results.", "structure": {"cell": {"a": 3.41, "b": 5.847, "c": 8.578, "alpha": 74.91, "beta": 85.49, "gamma": 88.59}, "sites": [["Co", "2i", 0.2466, 0.2375, 0.0097], ["Mn", "2i", 0.2279, 0.3545, 0.6558], ["S", "2i", 0.2267, 0.5391, 0.1378], ["S", "2i", 0.2657, 0.9771, 0.8578], ["S", "2i", 0.2685, 0.7438, 0.5022]], "relaxed_in": "r²SCAN", "starting_structure": "a calculated one from the Alexandria database"}, "values": {"band_gap_eV": 0.43, "gap_type": "indirect", "least_direct_gap_eV": 0.88}, "ground_state": {"method": "r²SCAN", "program": "dft", "energy_above_hull_meV_per_atom": 73, "band_gap_eV": 0.0, "magnetic_order": "antiferromagnetic"}, "notes_on_the_results": {"notes": ["The remaining notes are on the crystal's structure and ground state.", "The crystal's relaxation began in space group P2_1/m with 10 atoms in the primitive cell, and didn't keep that symmetry.", "Against the structure on which the magnetic orders were first compared, the lowest one's relaxation strains the crystal by up to 4.7% and shifts atoms by up to 0.11 Å.", "The ground state's bands, in r²SCAN, touch or overlap only slightly, and that functional can close a real gap."]}, "run_times": {"this_property": ["HSE06 single point with band energies, 3 runs (20 atoms, 48 k-points, spin-polarised): from 51 s to 55 s (both of those: bands at 8 k-points) on 32 vCPUs (AMD EPYC), summing to 2.6 min.", "PBEsol+U single point, 2 runs (20 atoms, 12 k-points, spin-polarised): 11 s each on 4 vCPUs (AMD EPYC).", "PBEsol+U search for the lowest filling of the orbitals (20 atoms, 12 k-points, spin-polarised, light settings): 30 s on 4 vCPUs (AMD EPYC).", "Together these used 87 vCPU-minutes."]}}